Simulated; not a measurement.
{"formula": "SiP", "space_group": "Cmc2_1", "property": "point defect", "of": {"defect": "Ge on P's site", "site": ["P", "4a", 0, 0.0004, 0.6401]}, "method": {"name": "DD-RSH-CAM supercell at one k-point, with the atoms held where r²SCAN+rVV10 left them after a search in PBEsol, and corrected for its size", "program": "VASP 6.6.1, with our DFT code for the band gap and the permittivities, and pydefect 0.10.1 for the correction", "known_error": "Four deep acceptors' levels were 0.4 to 1.2 eV deeper than measured."}, "notes": ["Only the nearest neighbours are listed, so longer bonds may be left out.", "The remaining notes are on the crystal's structure and ground state.", "The gap in r²SCAN+rVV10 is typically 20 to 30% too narrow, by our tests."], "caution": "Some of these results are doubtful; see the notes after them.", "values": {"host_band_gap_eV": 1.97, "stable_charges": [0, -1], "further_charges_may_be_stable": true, "transition_levels": [{"charges": "0/-1", "above_valence_band_eV": 0.58, "below_conduction_band_eV": 1.39}]}, "structure": {"cell": {"a": 3.518, "b": 20.508, "c": 13.829}, "sites": [["Si", "4a", 0, 0.0599, 0], ["Si", "4a", 0, 0.1707, 0.0416], ["Si", "4a", 0, 0.202, 0.6129], ["Si", "4a", 0, 0.205, 0.4438], ["Si", "4a", 0, 0.4326, 0.9288], ["Si", "4a", 0, 0.4356, 0.0981], ["P", "4a", 0, 0.0004, 0.6401], ["P", "4a", 0, 0.1138, 0.3521], ["P", "4a", 0, 0.2311, 0.9018], ["P", "4a", 0, 0.3106, 0.6423], ["P", "4a", 0, 0.3444, 0.1897], ["P", "4a", 0, 0.4589, 0.3993]], "relaxed_in": "r²SCAN+rVV10", "starting_structure": "a measured one from the Crystallography Open Database"}, "ground_state": {"method": "r²SCAN+rVV10", "program": "our DFT code", "energy_above_hull_meV_per_atom": 0, "magnetic_order": "none"}, "notes_on_the_results": {"notes": ["Charges from +1 to −1 were calculated, in a supercell of 72 atoms whose images lie 10.6 Å apart. There, at one mean-value k-point, away from Γ, VASP relaxed ten defect structures with PBEsol, and then, with r²SCAN+rVV10, the best at each charge that the defect held. A relaxation stops, often at its first step in the second functional, once it is predicted to gain under 4 meV more in the first or 8 meV in the second, and that gain is counted. One that runs out of steps may have up to 50 meV left. The size correction (after Kumagai and Oba) uses a static permittivity of 6.8 to 10.8 by axis. Of three sites it is on the one that is lowest at a charge of −1, by 0.01 and 0.02 eV in PBEsol. Its other charges were started only there, and on another site its levels may differ. Of the six sites that P has, only three were calculated.", "VASP then ran DD-RSH-CAM on three of the defect's structures and on the perfect cell, with the atoms held. Those are the states that were stable in r²SCAN or might become so, and the hybrid hasn't tested any other charge. The valence-band top is the perfect cell's highest level, moved by r²SCAN's step from its k-point to the true top, and the gap of 2.0 eV is DD-RSH-CAM's by our DFT code. DD-RSH-CAM's share of exact exchange falls from 100% at short range to 12% at long range, which is the inverse of the crystal's electronic permittivity, and is half way between at 0.4 Å.", "A carrier is widely spread in the hybrid. In so small a cell its exchange with itself and the size correction then make its level too deep, so that isn't settled.", "A charge of +1 isn't counted, since its last carriers are probably the band's own, which only so small a cell holds near the defect.", "As the Fermi level rises through the gap, the defect's charge seems to go from +1 to 0, then −1. (+1/0) isn't settled, and came out 0.06 eV above the valence-band top and 1.90 eV below the conduction-band bottom. (0/−1) lies 0.58 eV above the valence-band top and 1.39 eV below the conduction-band bottom.", "Counting from the valence-band top, the study from r²SCAN+rVV10's energies, in HSE06's gap of 1.9 eV, has (0/−1) at 0.54 eV. That puts (0/−1) 1.33 eV below HSE06's conduction-band bottom.", "At a charge of −1, it has 3 Si at 2.39 to 2.45 Å, where P had 3 Si at 2.27 to 2.30 Å, and lies 0.4 Å off the site. At a charge of 0, with one unpaired electron and 50% of the atoms' spin on one Ge, it has 3 Si at 2.35 to 2.41 Å, where P had 3 Si at 2.27 to 2.30 Å. At a charge of +1, it has 3 Si at 2.35 to 2.42 Å, where P had 3 Si at 2.27 to 2.30 Å, and lies 0.3 Å off the site.", "At a charge of +1 a carrier has a wide orbital, which in so small a cell gains up to 0.19 eV too much by exchange with itself, so it may be bound that much less."]}, "run_times": {"this_property": ["Our DFT code, r²SCAN DFPT permittivity and Born charges with their ground state (24 atoms, 40 k-points, further k-points of its own for the field's response): 90 s on 16 vCPUs (AMD EPYC).", "Our DFT code, RPA@r²SCAN dielectric matrix at one q-point with its ground state (24 atoms, 3 k-points, 2,081 empty bands, 150 eV screening cutoff): 4.1 min on 16 vCPUs (AMD EPYC).", "Our DFT code, DD-RSH-CAM single point (24 atoms, 40 k-points): 2.1 min on 32 vCPUs (AMD EPYC).", "Our DFT code, DD-RSH-CAM's screened stand-in single point with band energies (24 atoms, 40 k-points, bands at 5 k-points): 3.4 min on 32 vCPUs (AMD EPYC).", "Our DFT code, r²SCAN single point (24 atoms, 20 k-points): 20 s on 4 vCPUs (AMD EPYC).", "Our DFT code, r²SCAN single point (24 atoms, 135 k-points): 18 s on 16 vCPUs (AMD EPYC).", "Our DFT code, r²SCAN single point with band energies, 3 runs (24 atoms, 20 k-points): from 9 s (bands at 15 k-points) to 26 s (bands at 67 k-points) on 16 vCPUs (AMD EPYC), summing to 50 s.", "Our DFT code, HSE06 single point with band energies (24 atoms, 40 k-points, bands at 5 k-points): 3.5 min on 32 vCPUs (AMD EPYC).", "Our DFT code, r²SCAN single point with band energies (24 atoms, 81 k-points, bands at 4 k-points): 11 s on 16 vCPUs (AMD EPYC).", "Our DFT code, r²SCAN DFPT Γ-point phonons, permittivity and Born charges with their ground state (24 atoms, 40 k-points, further k-points of its own for the field's response): 2.0 min on 16 vCPUs (AMD EPYC).", "pydefect, finite-size charge corrections, 11 runs: 2 to 3 s each on 4 vCPUs (AMD EPYC), summing to 23 s.", "Its runs, timed or not, include those on the perfect crystal, and the semilocal search for the defect's structures."]}}